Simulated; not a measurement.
{"formula": "CaY5Se6", "space_group": "C2/m", "property": "orbital make-up of the electronic states", "method": {"name": "r²SCAN, with Löwdin's projections of the states", "program": "our DFT code", "known_error": "In our tests on 61 crystals, our DFT code and VASP agreed within 0.05 eV on a centre and 1 point on a share nine times in ten, but another choice of orbitals often changes a share by 10 to 60% of itself, and typically moves a centre by 0.1 eV, or by 0.3 for an early metal's d and 0.7 for a metal's p."}, "notes": ["Our DFT code projects the states on free atoms' orbitals, made orthogonal by Löwdin's method, and our own script averages over energy, so counts and shares are approximate.", "A shell's centre is the mean energy of the middle 80% of its filled states, over all its element's atoms, and its marks are the means around their 10% and 90% points. Its count includes its share of the bonds, so a formally empty shell has one too.", "Energies are from the Fermi level, and states are counted down to −17 eV. A shell may have gaps between its marks, so its centre is a mean and needn't be a level. Weight in a distant band can pull a mark far out, and the centre too.", "Densities of states are of both spins, and are converged to about 5%, except beside narrow peaks and in dips. Those at the Fermi level are averaged over about 0.1 eV, so beside a steep edge they take in its tail.", "The rest of the states lies in shells that aren't named, such as most elements' outer s, or in no orbital, as between the atoms. Most metals' empty p shells aren't projected on, so their neighbours' counts and shares take in part of that weight.", "The empty d shell of Ca is projected on for the shares, and not for the counts.", "The d shells of Ca and Y are wide enough to take in part of the neighbours' states, so their weight in the filled states and at the Fermi level can be too high.", "These states are calculated without spin–orbit coupling, which would split Se 4p."], "values": {"filled_shells": {"Y 4d": {"electrons_per_atom": 2.2, "centre_eV": null, "lower_mark_eV": null, "upper_mark_eV": -0.3}, "Se 4p": {"electrons_per_atom": 4.7, "centre_eV": -5.18, "lower_mark_eV": -6.3, "upper_mark_eV": -4.3}}, "states_at_the_fermi_level_per_eV_per_atom": 0.42, "mean_states_per_eV_per_atom_in_ranges_from_the_fermi_level": {"−1.5 to 0 eV": 0.26, "−0.3 to 0 eV": 0.39, "0 to 0.3 eV": 0.44, "0 to 1.5 eV": 0.66}, "shares_at_the_fermi_level_percent": {"Y 4d": 80, "Se 4p": 8, "Ca 3d": 5, "the rest": 8}, "states_at_the_fermi_level_per_eV_per_atom_of_its_element": {"Ca 3d": 0.25, "Y 4d": 0.81, "Se 4p": 0.067}}, "structure": {"cell": {"a": 7.053, "b": 12.279, "c": 7.084, "beta": 109.46}, "sites": [["Ca", "2a", 0, 0, 0], ["Y", "2d", 0, 0.5, 0.5], ["Y", "4g", 0, 0.3325, 0], ["Y", "4h", 0, 0.1656, 0.5], ["Se", "4i", 0.2507, 0, 0.752], ["Se", "8j", 0.2495, 0.3335, 0.7485]], "relaxed_in": "r²SCAN", "starting_structure": "a calculated one from the Alexandria database"}, "ground_state": {"method": "r²SCAN", "program": "our DFT code", "energy_above_hull_meV_per_atom": 10, "magnetic_order": "none"}, "notes_on_the_results": {"notes": ["Part of Y 4d lies far down, among the s bands, which pull its lower mark down to −10.9 eV, and can pull its centre too, which comes out at −3.79 eV, so neither is given as a value.", "Within 1.5 eV of the Fermi level the density of states, per eV and atom and averaged over about 0.1 eV, is highest (0.94) at +1.40 eV. Within 1.5 eV of the Fermi level it is lowest (0.11) at the lower end of that range."]}, "run_times": {"this_property": ["Our DFT code, r²SCAN single point with density of states, 2 runs (12 atoms, 6×6×6 k-mesh, 1,210-point k-mesh for the density of states): 45 to 65 s each on 16 vCPUs (AMD EPYC).", "Of these, the runs added for the analysis of the shells (methods run: r²SCAN) used 12 vCPU-minutes.", "Of these, the runs added for the analysis of the Fermi level (methods run: r²SCAN) used 17 vCPU-minutes.", "A calculation may also rest on runs that weren't added for it."]}}